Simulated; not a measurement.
{"formula": "ZrNi", "space_group": "Cmcm", "property": "an error bar on a formation energy", "method": {"name": "BEEF-vdW's ensemble, starting from the crystal as relaxed in r²SCAN", "program": "VASP 6.6.1", "settings": {"compare": "elements"}, "run_in": "BEEF-vdW", "as_run": ["Energies in BEEF-vdW, by VASP. Each spread is one standard deviation over its ensemble of functionals, with the structures and densities held.", "The crystal was relaxed again in BEEF-vdW, without spin, as its ground state had no moments, and its volume grew by 2.5%."], "by_quantity": ["formation energy: BEEF-vdW, with its ensemble's spread"], "in_general": "The crystal, its elements and competing phases are relaxed in BEEF-vdW, a trained functional with an ensemble of variants (Wellendorff et al., 2012). Of our 124 nonmagnetic compounds, 65% had a measured enthalpy within one spread. BEEF-vdW's formation enthalpies were 0.18 eV per atom too shallow for insulators, 0.12 for carbides, nitrides and borides, and about right for intermetallics. The spread misses errors that all variants share, as in NiO. VASP gives the energies, their parts, forces and stresses, and ASE makes the ensemble's members from the parts. Our own scripts step the structures to their minima, take differences between phases, and work out the members' spread and shares."}, "notes": ["Energies in BEEF-vdW, by VASP. Each spread is one standard deviation over its ensemble of functionals, with the structures and densities held.", "It wasn't set against any competing phase."], "values": {"formation_energy_in_BEEF-vdW_in_eV_per_atom": -0.465, "spread_of_the_formation_energy_over_BEEF-vdW's_ensemble_in_eV_per_atom": 0.07}, "structure": {"cell": {"a": 3.266, "b": 10.022, "c": 4.044}, "sites": [["Zr", "4c", 0, 0.1381, 0.25], ["Ni", "4c", 0, 0.4169, 0.25]], "relaxed_in": "r²SCAN", "starting_structure": "a measured one from the Crystallography Open Database"}, "notes_on_the_results": {"notes": ["The crystal was relaxed again in BEEF-vdW, without spin, as its ground state had no moments, and its volume grew by 2.5%.", "Formation energy: −0.465 eV per atom, with a spread of 0.070, from hcp Zr (space group P6_3/mmc) and ferromagnetic fcc Ni (space group Fm-3m)."], "on_the_method": {"uncertainty_of_the_calculation": {"formation energy": "0.07 eV per atom"}}}, "run_times": {"this_calculation": ["VASP, BEEF-vdW single point (4 atoms, 72 k-points, light settings): 29 s on 16 vCPUs (AMD EPYC).", "The learned potential PET-OMat, finite-difference Hessian to precondition DFT's relaxation, 2 runs (4 atoms): 13 to 15 s each on 4 vCPUs (Intel Xeon).", "VASP, BEEF-vdW relaxation, 2 runs (4 atoms, 4 steps): 3.4 min (270 k-points) and 13 min (1,600 k-points) on 16 vCPUs (AMD EPYC).", "VASP, BEEF-vdW single point with its error ensemble, 3 runs: from 27 s (2 atoms, 3,179 k-points) to 2.2 min (4 atoms, 1,600 k-points) on 16 vCPUs, summing to 3.4 min.", "Together these used 5.5 vCPU-hours."]}}